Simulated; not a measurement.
{"formula": "Eu3AuO6", "space_group": "P-1", "property": "orbital make-up of the electronic states", "method": {"name": "r²SCAN, with Löwdin's projections of the states", "program": "our DFT code", "known_error": "In our tests on 61 crystals, our DFT code and VASP agreed within 0.05 eV on a centre and 1 point on a share nine times in ten, but another choice of orbitals often changes a share by 10 to 60% of itself, and typically moves a centre by 0.1 eV, or by 0.3 for an early metal's d and 0.7 for a metal's p."}, "notes": ["Our DFT code projects the states on free atoms' orbitals, made orthogonal by Löwdin's method, and our own script averages over energy, so counts and shares are approximate.", "A shell's centre is the mean energy of the middle 80% of its filled states, over all its element's atoms, and its marks are the means around their 10% and 90% points. Its count includes its share of the bonds, so a formally empty shell has one too.", "What a shell has below the lowest energy that is counted, as in the 2s bands of N, O and F, is left out, so its count can be short.", "Energies are from the valence-band top, and states are counted down to −12 eV. A shell may have gaps between its marks, so its centre is a mean and needn't be a level. Weight in a distant band can pull a mark far out, and the centre too.", "The shares of the highest filled and the lowest empty state are means over any states that are degenerate with them. Those within 0.3 eV can differ, since a flatter band nearby can outweigh that state.", "The rest of the states lies in shells that aren't named, such as most elements' outer s, or in no orbital, as between the atoms. Most metals' empty p shells aren't projected on, so their neighbours' counts and shares take in part of that weight.", "The d shell of Eu is wide enough to take in part of the neighbours' states, so its weight in the filled states can be too high.", "These states are calculated without spin–orbit coupling, which would split Au 5d and Eu 4f.", "The remaining notes are on the crystal's structure and ground state.", "r²SCAN puts Eu's filled 4f levels too high, which narrows the gap of a compound of divalent Eu or closes it, and its volume can be 5% too small. It also binds trivalent Eu too weakly, by about 0.6 eV for each Eu atom beyond its usual error, in our test against measurement.", "Beside the open 4f shell of trivalent Ce, Eu or Yb, the gap in r²SCAN usually opens at the 4f levels, and was 4 to 8 times too narrow in our tests on five oxides.", "r²SCAN can choose the wrong magnetic order, or give one to a crystal that really has none."], "caution": "The crystal's structure or ground state is in some doubt; see the notes after the results.", "values": {"filled_shells": {"Eu 5d": {"electrons_per_atom": 1.2, "centre_eV": -3.12, "lower_mark_eV": -5.2, "upper_mark_eV": -1.5}, "Eu 4f": {"electrons_per_atom": 6.2, "centre_eV": -1.23, "lower_mark_eV": -2.1, "upper_mark_eV": -0.5}, "Au 5d": {"electrons_per_atom": 8.7, "centre_eV": -4.55, "lower_mark_eV": -6.4, "upper_mark_eV": -1.4}, "O 2p": {"electrons_per_atom": 4.8, "centre_eV": -2.64, "lower_mark_eV": -5.2, "upper_mark_eV": -1.1}}, "shares_within_0.3_eV_of_the_valence_band_top_percent": {"Eu 4f": 57, "O 2p": 36, "Au 5d": 3, "Eu 5d": 2, "the rest": 2}, "shares_within_0.3_eV_of_the_conduction_band_bottom_percent": {"Eu 4f": 84, "O 2p": 11, "Eu 5d": 2, "Au 5d": 1, "the rest": 2}, "shares_of_the_highest_filled_state_percent": {"Eu 4f": 48, "O 2p": 47, "Au 5d": 2, "the rest": 3}, "shares_of_the_lowest_empty_state_percent": {"Eu 4f": 88, "O 2p": 6, "Au 5d": 2, "Eu 5d": 2, "the rest": 2}, "other_spins_edge_below_the_valence_band_top_eV": 0.68, "other_spins_edge_above_the_conduction_band_bottom_eV": 1.65, "top_and_bottom_have_opposite_spins": false}, "structure": {"cell": {"a": 3.732, "b": 5.598, "c": 7.016, "alpha": 91.1, "beta": 103.29, "gamma": 90.82}, "sites": [["Eu", "1a", 0, 0, 0], ["Eu", "2i", 0.3867, 0.4741, 0.7313], ["Au", "1b", 0, 0, 0.5], ["O", "2i", 0.1269, 0.7884, 0.2943], ["O", "2i", 0.16, 0.2976, 0.3833], ["O", "2i", 0.4859, 0.7456, 0.9801]], "relaxed_in": "r²SCAN", "starting_structure": "a measured one from the Crystallography Open Database"}, "ground_state": {"method": "r²SCAN", "program": "our DFT code", "energy_above_hull_meV_per_atom": 0, "magnetic_order": "ferromagnetic"}, "notes_on_the_results": {"notes": ["The remaining notes are on the crystal's structure and ground state.", "Its Eu has a moment of about 6 μB, which marks it as trivalent, or nearly so. The real trivalent ion has no moment in its ground state, since its orbital moment, which is left out here, cancels its spin. r²SCAN also puts its one empty majority-spin 4f level at or just above the Fermi level, which closes any real gap or makes it far too narrow."]}, "run_times": {"this_property": ["Our DFT code, r²SCAN single point with density of states (10 atoms, 240 k-points, 1,200-point k-mesh for the density of states, spin-polarised): 93 s on 16 vCPUs (AMD EPYC)."]}}